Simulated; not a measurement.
{"formula": "AgHgSe", "space_group": "C2/m", "property": "refractive index and optical absorption", "method": {"name": "r²SCAN+rVV10 by independent particles, moved to HSE06's gap, without excitons, local fields, phonons or spin–orbit coupling", "program": "dft", "known_error": "In our tests on 54 crystals with direct gaps over 1.2 eV, it missed the refractive index measured below the gap by 3% on average, while Abbe numbers were about a quarter too high, and absorption near the edge was often only half the measured."}, "notes": ["If p, d or f levels of Hg form a band edge, spin–orbit coupling mixes them, which can shrink the spread between polarisations.", "The onsets share the error of HSE06's gap. In our tests on 80 compounds of Cu or Ag, HSE06 missed the measured gap by 0.35 eV on average, and was usually too narrow.", "Coordinates of k are in the reciprocal axes of the conventional cell.", "The remaining notes are on the crystal's structure and ground state.", "r²SCAN+rVV10 puts Cu's and Ag's filled d levels too high, so such a compound's gap is typically 0.6 to 1.1 eV too narrow, and can close."], "caution": "Some of these results are doubtful; see the notes after them.", "values": {"refractive_index_at_long_wavelengths": 3.22, "electronic_permittivity": 10.6, "refractive_index_at_589_nm": 4.12, "refractive_index_at_589_nm_by_polarisation": {"along b": 3.26, "at 47° from c": 3.37, "at 34° from a": 5.73}, "birefringence_at_long_wavelengths": 1.048, "birefringence_at_589_nm": 2.474, "abbe_number": null, "onset_of_direct_absorption_at_1_per_μm_eV": 1.7, "onset_above_band_gap_eV": 0.53, "onset_of_direct_absorption_at_10_per_μm_eV": 2.16, "direct_absorption_at_589_nm_per_μm": 8.1, "efficiency_of_an_ideal_solar_cell_0.5_μm_thick_by_direct_absorption_percent": 17.4}, "structure": {"cell": {"a": 6.148, "b": 5.967, "c": 8.257, "beta": 103.69}, "sites": [["Ag", "4e", 0.25, 0.25, 0], ["Hg", "4i", 0.1401, 0, 0.4035], ["Se", "4i", 0.4429, 0, 0.2373]], "relaxed_in": "r²SCAN+rVV10", "starting_structure": "a calculated one from the Alexandria database"}, "ground_state": {"method": "r²SCAN+rVV10", "program": "dft", "energy_above_hull_meV_per_atom": 38, "magnetic_order": "none"}, "notes_on_the_results": {"notes": ["Every transition is moved up by 0.46 eV, which makes the least direct gap 1.69 eV, as in HSE06. The band gap in HSE06 is 1.17 eV, and without phonons nothing is absorbed between the two.", "The transition across r²SCAN+rVV10's least direct gap, at a point near k = (0.03, 0, 0.19), is allowed: its Kane energy 2|p|²/m is 1.92 eV, as a mean over polarisations.", "Some polarisation reaches 1 per μm at 1.69 eV, and at 2.05 eV all of them do, a spread of 0.36 eV. The first polarisation lies along b and the last at 45° from c, 90° apart.", "Up to 9 eV, the mean ε₂, smoothed by 0.1 eV, has peaks of 14 at 2.8 eV and 17 at 3.5 eV.", "Light of 589 nm lies above the direct gap, so the index there is the real part of a complex one, which we haven't tested and which can change fast with the wavelength. The mean index rises by 0.2654 from 656 to 486 nm, for an Abbe number of 11.8, which doesn't count, since the crystal absorbs at or near those wavelengths.", "The mean indices, the absorption, its onsets and the efficiency are from n and k averaged over the three principal polarisations, whose permittivities are the eigenvalues of the complex tensor. The electronic permittivity is the mean of those eigenvalues in the static limit, and so needn't be the mean index squared. At 589 nm the three polarisations have indices of 3.26, 3.37 and 5.73, and coefficients 4πk/λ of 7.2, 2.1 and 15 per μm. The onsets that are given for single polarisations are for linear ones, which needn't be these. Where the polarisations differ much, a real film or powder can be far from their mean, depending on its grains' size and orientation.", "Sunlight (AM1.5G) offers 41.4 mA/cm² above the band gap of 1.17 eV, of which a film 500 nm thick on a mirror, with no reflection at its front, absorbs 21.9 by direct transitions. With only the radiative loss of a perfect absorber with that gap, a film's efficiency would be 17.4%. With so indirect a gap a real film also absorbs with a phonon's help, as silicon does, and could be far more efficient."]}, "run_times": {"this_property": ["HSE06 single point with band energies (6 atoms, 128 k-points, bands at 6 k-points): 25 s on 16 vCPUs (AMD EPYC).", "HSE06 single point (6 atoms, 128 k-points): 16 s on 16 vCPUs (AMD EPYC).", "r²SCAN+rVV10 single point with independent-particle optics (6 atoms, 243 k-points, 83 bands, k·p interpolation between the k-points): 2.2 min on 4 vCPUs (Intel Xeon).", "r²SCAN+rVV10 single point with independent-particle optics (6 atoms, 243 k-points, 1 k-point for the optics, 10 empty bands): 40 s on 4 vCPUs (Intel Xeon).", "Together these used 22 vCPU-minutes."]}}